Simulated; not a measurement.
{"reaction": "Si(SiCl3)(OMe)3 → Si(OMe)3 + SiCl3", "what": "Loss of SiCl3 from trimethoxy(trichlorosilyl)silane as a radical, in the gas", "ligands": {"SiCl3": "trichlorosilyl", "OMe": "methoxo"}, "about": "Each species is calculated as one uncharged molecule in vacuum, in its lowest form found, whatever its form in a real solid, liquid or vapour. Molecules are chosen to fill series, and some have never been made.", "series": ["Loss of X from Si(OMe)3X as a radical, in the gas", "Loss of SiCl3 from Si(SiCl3)Z3 as a radical, in the gas"], "method": {"program": "The DFT code, in Gaussian basis sets, with all electrons and scalar relativity (X2C).", "structures": "Shapes, conformers and spins were searched with the learned potential OrbMol-v2. The lowest few of each spin were then relaxed in PBE0-D3(BJ), which also gave the harmonic vibrations. That used x2c-TZVPPall on C and H, and the energies' basis on other atoms.", "energies": "Single points on those structures, each with a search for lower electronic states, in x2c-TZVPPall (quadruple zeta from K on) with added diffuse functions, and with no counterpoise correction. Open shells are unrestricted, and so is a singlet where that lowers it. Each species has the spin that is lowest in ωB97M-V, which is the main method. ωB97M(2) is a double hybrid.", "CCSD(T)": "On restricted Hartree–Fock orbitals, in x2c-TZVPPall, plus MP2's change on going to x2c-QZVPPall with added diffuse functions. Hf to Hg instead have cc-pwCVTZ-PP and cc-pwCVQZ-PP, with core potentials. The valence is correlated, with any shells just under it, and the rest is frozen. It isn't extrapolated to a complete basis.", "thermal_terms": "An ideal gas at 1 bar, of rigid rotors with PBE0-D3(BJ)'s unscaled harmonic vibrations. The entropy of modes under about 100 cm⁻¹ is damped by Grimme's formula. Only one conformer counts, so entropies and free energies of floppy molecules are rough. All the methods share these terms, and the spin–orbit shift.", "charges_and_bond_orders": "Intrinsic charges and spin populations come from the DFT code's own form of intrinsic atomic orbitals, and bond orders are Wiberg–Mayer indices in similar orbitals.", "spin_orbit_coupling": "Only degenerate radicals' first-order lowering is counted, from their PBE0 orbitals, or for a free atom from the DFT code's built-in PBE atom."}, "check_against_measurements": "On 36 measured main-group bond enthalpies (nearly all to H, halogens or alkyls, and none of them to Ga or In), ωB97M-V is off by a mean of 10 kJ/mol (3.1%), and passes the marks that were set beforehand. Its changes between like molecules are 18% off, and 40 of the 40 clear ones have the right sign. The other methods' mean errors are PBE0-D3(BJ) 4.7% on 39, r²SCAN-D4 5.4% on 39, ωB97M(2) 3.3%, CCSD(T) 3.3% on 38. Cases that the two ωB97M functionals were probably fitted to don't count for those.", "check_of_the_search": "Of 139 random reactions that were searched again, with 2.5 times the effort and other random starts, 0 of 263 species and 2 of 32 saddles came out over 4 kJ/mol lower. The largest fall in a barrier was 41 kJ/mol (13%). The reaction enthalpies moved by a mean of 0.1 kJ/mol (0.04%). That leaves out 1 whose repeat hadn't ended.", "products_less_reactants": {"enthalpy_at_298_K_kJ_per_mol": {"ωB97M-V": 352.5, "PBE0-D3(BJ)": 332.4, "r²SCAN-D4": 315.1, "ωB97M(2)": 348.0, "CCSD(T)": 347.3}, "agreement": "The 5 values agree on its sign. They span 37 kJ/mol, or 11% of ωB97M-V's.", "its_parts_kJ_per_mol": {"ωB97M-V electronic energy": 360.0, "spin–orbit shift": 0.0, "PBE0-D3(BJ) zero-point energy": -6.5, "heating to 298 K": -0.9}, "PBE0-D3(BJ)_entropy_at_298_K_J_per_mol_K": 190, "ωB97M-V_Gibbs_energy_at_1_bar_kJ_per_mol": {"298 K": 296, "500 K": 255, "700 K": 214}, "D3(BJ)_dispersion's_part_of_PBE0's_value_kJ_per_mol": 23.3}, "the_broken_bond_in_PBE0-D3(BJ)": {"ligand": "SiCl3", "distances_Å": {"Si–Si": 2.352}, "bond_order": 0.75, "relaxed_force_constant_N_per_m": 163, "ligand's_intrinsic_charge_e": -0.18, "ligand's_Bader_charge_e": -0.58, "electronic_energy_to_part_the_unrelaxed_fragments_kJ_per_mol": 343, "their_relaxation_afterwards_kJ_per_mol": {"the rest": -2, "the ligand": -2}}, "ceilings_on_the_rate": {"method": "A rough ceiling, as no path was searched: the equilibrium constant, times the rate at which the two products would rejoin if every collision of hard spheres 5 Å across did so, and at most kT/h. A barrier to rejoining, a change of spin or the need to line up makes the real rate lower, perhaps by powers of ten. It's the forward rate alone, in the high-pressure limit, so a small molecule at a reactor's pressure can be far slower, and a surface far faster. The rates aren't checked against measurements, and an error of 10 kJ/mol changes one 8-fold at 300 °C. The methods share their entropies, whose error can be tenfold too, and isn't in the spread.", "200 °C": {"log10_of_the_rate_per_s": {"ωB97M-V": -19.0, "PBE0-D3(BJ)": -16.8, "r²SCAN-D4": -14.9, "ωB97M(2)": -18.5, "CCSD(T)": -18.5}, "spread_across_methods_in_powers_of_ten": 4.1, "in_ωB97M-V": {"set_by": "the products' parting", "ΔH_kJ_per_mol": 350, "log10_of_the_prefactor_of_exp(−ΔH/RT)_per_s": 19.6}}, "300 °C": {"log10_of_the_rate_per_s": {"ωB97M-V": -12.2, "PBE0-D3(BJ)": -10.4, "r²SCAN-D4": -8.8, "ωB97M(2)": -11.8, "CCSD(T)": -11.7}, "spread_across_methods_in_powers_of_ten": 3.4, "in_ωB97M-V": {"set_by": "the products' parting", "ΔH_kJ_per_mol": 349, "log10_of_the_prefactor_of_exp(−ΔH/RT)_per_s": 19.6}}, "400 °C": {"log10_of_the_rate_per_s": {"ωB97M-V": -7.4, "PBE0-D3(BJ)": -5.8, "r²SCAN-D4": -4.5, "ωB97M(2)": -7.1, "CCSD(T)": -7.0}, "spread_across_methods_in_powers_of_ten": 2.9, "in_ωB97M-V": {"set_by": "the products' parting", "ΔH_kJ_per_mol": 347, "log10_of_the_prefactor_of_exp(−ΔH/RT)_per_s": 19.5}}}, "species": [{"species": "Si(SiCl3)(OMe)3", "name": "trimethoxy(trichlorosilyl)silane", "formula": "C3H9Cl3O3Si2", "spin": "singlet", "starts_relaxed": {"by the learned potential": 32, "by DFT, until clearly higher": 3}, "in_PBE0-D3(BJ)": {"bonds_to_the_centre": [{"ligand": "SiCl3", "count": 1, "distances_Å": {"Si–Si": 2.352}, "bond_order": 0.75, "relaxed_force_constant_N_per_m": 163, "ligand's_intrinsic_charge_e": -0.18}, {"ligand": "OMe", "count": 3, "distances_Å": {"Si–O": 1.62}, "bond_order": 0.79, "relaxed_force_constant_N_per_m": 498, "ligand's_intrinsic_charge_e": -0.43}], "angles_degrees": {"O–Si–O": [110], "O–Si–Si": [109]}, "centre's_charge_e": {"intrinsic": 1.48, "Bader": 3.0}, "dipole_moment_D": 1.09, "highest_filled_level_eV": -7.83, "orbital_gap_eV": 7.31, "zero_point_energy_kJ_per_mol": 355.3, "entropy_at_298_K_J_per_mol_K": 557, "strongest_harmonic_infrared_bands_[cm⁻¹,km/mol]": [[402, 128], [574, 255], [1148, 597], [1218, 300], [3033, 126]], "atoms_Å": "Si 0.000 0.000 0.000; Cl 3.459 0.671 0.916; Si 2.076 -0.833 0.725; Cl 1.914 -1.759 2.549; Cl 2.834 -2.205 -0.599; C 0.951 1.103 -2.270; O 0.052 0.240 -1.601; H 0.714 1.074 -3.333; H 0.851 2.130 -1.911; H 1.987 0.779 -2.135; C -1.207 -2.409 -0.114; O -1.158 -1.076 0.355; H -0.357 -2.990 0.253; H -2.124 -2.861 0.261; H -1.215 -2.441 -1.206; C -0.403 1.572 2.154; O -0.304 1.401 0.754; H -0.656 2.613 2.346; H -1.183 0.932 2.573; H 0.546 1.347 2.648"}}, {"species": "Si(OMe)3", "name": "trimethoxosilicon", "formula": "C3H9O3Si", "spin": "doublet", "⟨S²⟩_in_ωB97M-V": 0.751, "starts_relaxed": {"by the learned potential": 32, "by DFT, until clearly higher": 2}, "in_PBE0-D3(BJ)": {"bonds_to_the_centre": [{"ligand": "OMe", "count": 3, "distances_Å": {"Si–O": 1.635}, "bond_order": 0.82, "relaxed_force_constant_N_per_m": 456, "ligand's_intrinsic_charge_e": -0.45}], "angles_degrees": {"O–Si–O": [108]}, "centre's_charge_e": {"intrinsic": 1.34, "Bader": 2.45}, "centre's_intrinsic_spin_population": 0.73, "dipole_moment_D": 0.55, "highest_filled_level_eV": -5.62, "orbital_gap_eV": 3.81, "zero_point_energy_kJ_per_mol": 335.6, "entropy_at_298_K_J_per_mol_K": 427, "strongest_harmonic_infrared_bands_[cm⁻¹,km/mol]": [[823, 181], [1141, 726], [1209, 246], [3029, 204], [3098, 80]], "atoms_Å": "Si 0.000 0.000 0.000; C 1.445 -1.307 1.879; O 1.193 -0.985 0.527; H 1.682 -0.411 2.458; H 2.299 -1.983 1.908; H 0.588 -1.808 2.337; C 0.248 -0.805 -2.572; O 0.193 0.224 -1.608; H 0.373 -0.341 -3.551; H 1.093 -1.473 -2.386; H -0.674 -1.394 -2.581; C -0.594 2.602 0.453; O 0.165 1.447 0.743; H -0.453 2.915 -0.584; H -1.661 2.433 0.629; H -0.255 3.400 1.113"}}, {"species": "SiCl3", "name": "trichlorosilyl radical", "formula": "Cl3Si", "smiles": "Cl[Si](Cl)Cl", "spin": "doublet", "⟨S²⟩_in_ωB97M-V": 0.752}], "run_times": ["search over shapes, conformers and spins, with the learned potential OrbMol-v2, 3 runs (4 to 20 atoms): 11 to 157 s each on 4 vCPUs (AMD EPYC).", "PBE0-D3(BJ) relaxations and vibrations, in the DFT code, 2 runs (16 to 20 atoms): 60 to 527 s each on 8 vCPUs (AMD EPYC).", "single points in four functionals, with PBE0's charges and bond orders, in the DFT code, 2 runs (16 to 20 atoms): 38 to 156 s each on 8 vCPUs (AMD EPYC).", "PBE0-D3(BJ) relaxations and vibrations, in the DFT code (4 atoms): 72 s on 4 vCPUs (AMD EPYC).", "single points in four functionals, with PBE0's charges and bond orders, in the DFT code (4 atoms): 17 s on 4 vCPUs (AMD EPYC).", "CCSD(T) in a triple-zeta basis, and MP2 in a quadruple-zeta one, in the DFT code (20 atoms): 24 s on one H200.", "CCSD(T) in a triple-zeta basis, and MP2 in a quadruple-zeta one, in the DFT code (16 atoms): 532 s on 16 vCPUs (AMD EPYC).", "CCSD(T) in a triple-zeta basis, and MP2 in a quadruple-zeta one, in the DFT code (4 atoms): 16 s on 8 vCPUs (AMD EPYC).", "PBE0-D3(BJ) single points of the two unrelaxed fragments, in the DFT code (16 atoms): 8 s on 8 vCPUs (AMD EPYC)."]}